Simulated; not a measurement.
{"formula": "LaAlO3", "space_group": "R-3c", "property": "point defect", "of": {"defect": "Mg on La's site"}, "method": {"name": "DD-RSH-CAM supercell at one k-point, with the atoms relaxed from where r²SCAN left them after a search in PBEsol, and corrected for its size", "program": "VASP 6.6.1, with our DFT code for the band gap and the permittivities, and pydefect 0.10.1 for the correction", "known_error": "Four deep acceptors' levels were 0.4 to 1.2 eV deeper than measured; those tests had no relaxation in the hybrid."}, "notes": ["Charges from +1 to −1 were calculated, in a supercell of 80 atoms whose images lie 10.7 Å apart. There, at one mean-value k-point, away from Γ, VASP relaxed 16 defect structures with PBEsol, and then, with r²SCAN, the best at each charge that the defect held. A relaxation stops, often at its first step in the second functional, once it is predicted to gain under 4 meV more in the first or 8 meV in the second, and that gain is counted. One that runs out of steps may have up to 50 meV left. The size correction (after Kumagai and Oba) uses a static permittivity of 26 to 29 by axis.", "This Mg has no valence electron left to give once the defect's charge is −1, so at +1 the further holes are on the host's atoms. Only the nearest neighbours are listed, so longer bonds may be left out.", "In our tests on nine oxides of Zn, Cd or main-group metals, DD-RSH-CAM's gap was always wider than the measured one, by 0.7 eV on average. So this gap may be too wide, and levels may lie nearer one edge or both than is given.", "The remaining notes are on the crystal's structure and ground state.", "The gap in r²SCAN is typically 20 to 30% too narrow, by our tests."], "caution": "Some of these results are doubtful; see the notes after them.", "values": {"host_band_gap_eV": 6.46, "stable_charges": [1, -1], "further_charges_may_be_stable": true, "transition_levels": [{"charges": "+1/-1", "above_valence_band_eV": 1.45, "below_conduction_band_eV": 5.02}]}, "structure": {"cell": {"a": 5.368, "c": 13.11}, "sites": [["La", "6a", 0, 0, 0.25], ["Al", "6b", 0, 0, 0], ["O", "18e", 0.4704, 0, 0.25]], "relaxed_in": "r²SCAN", "starting_structure": "a measured one from the Crystallography Open Database"}, "ground_state": {"method": "r²SCAN", "program": "our DFT code", "energy_above_hull_meV_per_atom": 0, "magnetic_order": "none"}, "notes_on_the_results": {"notes": ["VASP then relaxed the perfect cell and three of the defect's structures in DD-RSH-CAM, on the same lattice. The perfect cell's atoms moved by up to 0.03 Å, which gained 0.04 eV, and the defect's structures were given the same moves beforehand. The valence-band top is the perfect cell's highest level, moved by r²SCAN's step from its k-point to the true top. The gap of 6.46 eV is DD-RSH-CAM's by our DFT code on r²SCAN's structure, plus the 0.12 eV by which relaxing widened it at the cell's k-point. DD-RSH-CAM's share of exact exchange falls from 100% at short range to 23% at long range, which is the inverse of the crystal's electronic permittivity, and is half way between at 0.3 Å.", "With r²SCAN, VASP also ran the states that are stable or nearly so in a larger supercell, of 200 atoms whose images lie 14.2 Å apart, but not every run there finished and came to rest. So they all keep the first cell's energies.", "As the Fermi level rises through the gap, the defect's charge goes from +1 to −1. (+1/−1) lies 1.45 eV above the valence-band top and 5.02 eV below the conduction-band bottom. It takes more than one electron at once, but there the charge 0 lies 0.06 eV higher, so near that a negative U isn't shown.", "Counting from the valence-band top, the study from r²SCAN's energies, in HSE06's gap of 5.3 eV, has (+1/0) unsettled at 0.37 eV; (0/−1) at 0.80 eV. That puts (0/−1) 4.51 eV below HSE06's conduction-band bottom. That study's energy at a charge of 0 isn't plain r²SCAN's, whose self-interaction tends to spread a carrier. The trapped hole's energy is taken from its orbital, as calculated in the same structure without that carrier.", "At a charge of −1, it has 5 O at 2.07 to 2.19 Å, where La had 12 O at 2.49 to 2.87 Å (of which 7 O are now 2.99 to 3.44 Å away), and lies 0.8 Å off the site. At a charge of +1, it has 7 O at 2.17 to 2.88 Å, where La had 12 O at 2.49 to 2.87 Å (of which 5 O are now 2.93 to 3.37 Å away), and lies 0.6 Å off the site, and one O atom has moved 1.3 Å towards the defect's site, and two O have formed a bond of 1.47 Å.", "The defect's own relaxation in DD-RSH-CAM gained 0.09 eV at +1, 0.10 eV at 0 and 0.04 eV at −1. With self-interaction taken out, the study in r²SCAN traps a hole 0.80 eV from the valence-band top, at a charge of 0. Methods can differ by half an eV or more on such a carrier, even on one structure.", "The following capture's numbers are only for information, and aren't settled, since one of its two states isn't counted as stable. At a charge of 0 the defect can capture an electron from the conduction-band bottom, which frees 5.08 eV. The atoms then move, by 2.7 amu^½ Å in mass-weighted distance, and give 1.30 eV to phonons, so the emission peaks at 3.78 eV. Of that relaxation, 0.39 eV is the correction for the cell's size, mostly for the ions' polarisation beyond it. The motion and its forces are only those within the cell. By the forces that set off that motion, the phonons' mean energy is 65 meV, and so the Huang–Rhys factor is 20. That makes the band 0.68 eV wide at half its height in the cold, and 0.74 eV at 300 K. The two states' parabolas cross 2.8 eV up, which is the classical barrier to capture without light. Any error in DD-RSH-CAM's gap passes into these energies. This capture is at the level (0/−1), 1.38 eV above the valence-band top and 5.08 eV below the conduction-band bottom. That isn't among the levels above, since the state at a charge of 0 misses being stable by 0.06 eV where it comes nearest. In that state, with one unpaired electron and 77% of the atoms' spin on one O, it has 5 O at 2.09 to 2.16 Å, where La had 12 O at 2.49 to 2.87 Å (of which 7 O are now 3.00 to 3.40 Å away), and lies 0.8 Å off the site.", "At a charge of +1 at least one starting structure didn't settle, or rearranged the whole cell, and is left out. Much of the conduction-band bottom lies on La, whose 4f levels r²SCAN misplaces, so the defect's levels are less sure than usual."]}, "run_times": {"this_property": ["Our DFT code, r²SCAN DFPT permittivity and Born charges with their ground state (10 atoms, 108 k-points, further k-points of its own for the field's response): 36 s on 4 vCPUs (Intel Xeon).", "Our DFT code, RPA@r²SCAN dielectric matrix at one q-point with its ground state (10 atoms, 4 k-points, 979 empty bands, 150 eV screening cutoff): 6 s on 16 vCPUs (Intel Xeon).", "Our DFT code, DD-RSH-CAM single point (10 atoms, 4×4×4 k-mesh): 28 s on 16 vCPUs (AMD EPYC).", "Our DFT code, DD-RSH-CAM's screened stand-in single point with band energies (10 atoms, 4×4×4 k-mesh, bands at 1 k-point): 19 s on 16 vCPUs (AMD EPYC).", "Our DFT code, r²SCAN single point (10 atoms, 108 k-points): 4 s on 4 vCPUs (AMD EPYC).", "Our DFT code, HSE06 single point with band energies (10 atoms, 4×4×4 k-mesh, bands at 1 k-point): 13 s on 16 vCPUs (AMD EPYC).", "Our DFT code, r²SCAN single point with band energies (10 atoms, 6×6×6 k-mesh, bands at 4 k-points): 5 s on 4 vCPUs (AMD EPYC).", "Our DFT code, r²SCAN DFPT Γ-point phonons, permittivity and Born charges with their ground state (10 atoms, 108 k-points, further k-points of its own for the field's response): 20 s on 16 vCPUs (Intel Xeon).", "pydefect, finite-size charge corrections, 36 runs: 1 to 4 s each on 4 vCPUs, summing to 1.7 min.", "Its runs, timed or not, include those on the perfect crystal, and the semilocal search for the defect's structures."]}}